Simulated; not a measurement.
{"material": "amorphous SiO₂/largely crystalline HfO₂ with an oxide layer of Sn", "family": "dipole layers between amorphous silica and largely crystalline hafnia", "design": {"dopant": "Sn", "codopant": null, "share": 50}, "added_cations_1e14_per_cm2": {"Sn": 7.26}, "method": "Learned potentials made this structure. NEP89 quenched the two films, and PET-MAD relaxed them, and then, with every mass set to 25 u, melted the middle of the stack at 5000 K, held it at 3200 K for 4.5 ps, cooled it to 1400 K in 9 ps and then to 100 K, and relaxed it. r²SCAN at 500 eV (PAW, Γ point, dipole correction) then relaxed it for up to 12 steps, towards 0.12 eV/Å. Atoms tagged 0 stayed where the potentials put them, and those tagged 2 moved as one body. The undoped stacks' and crystalline oxides' values were calculated beforehand in the DFT code, with the same PAW files. A threshold shift is the vacuum step of a blank, which is the same stack with a layer of HfO₂, less this stack's.", "check_against_measurements": "This method missed its check: for six elements, differences between mean shifts were 0.32 V off, where 0.25 was allowed and predicting no change gives 0.44. That supports a large change's direction, and not its size. The other quantities are unchecked. No measured shift was compared for Sn.", "limits": "There is no silicon channel, gate metal or fixed charge, and the layer was put at the interface by hand. The potentials have no explicit long-range electrostatics. PET-MAD's energies favour large dipoles more than r²SCAN's do, so it probably exaggerates differences between layers. The slab's free faces can set its gap. The melt's height is fixed by an assumed volume for each oxide, which the added thickness mostly repeats.", "note": "This is one small glass. Its step scatters from glass to glass by 0.6 to 1.2 V, depending on the layer, so only the mean of many is a prediction. A state's shares are as the DFT code divides it among the atoms, and another division would give other shares.", "zero_of_the_shifts": "The blank only adds HfO₂ to HfO₂, which should shift nothing, yet its vacuum step lies 0.26 ± 0.05 V from that of the stack with no layer, for an unknown cause. So the zero of these shifts is unsure by about that much, and those from the blank were mostly more negative than the measured ones. This layer's mean shift is negative from the blank and positive from the stack with no layer, so the calculation doesn't show which way it moves a threshold.", "threshold_shift_of_all_cells_V": {"mean": -0.005, "standard_error": 0.066, "cells": 121, "mean_from_the_stack_with_no_layer": 0.246}, "r2SCAN": {"vacuum_step_hafnia_less_silica_eV": -1.758, "slab_gap_eV": 0.784, "highest_filled_state_shares": {"O": 0.93, "Si": 0.07, "Hf": 0.0, "Sn": 0.0}, "lowest_empty_state_shares": {"O": 0.6, "Si": 0.03, "Hf": 0.02, "Sn": 0.35}, "threshold_shift_V": 0.961, "largest_force_left_eV_per_angstrom": 0.309, "dopants": {"Sn": {"effective_coordination_number": 4.54, "oxygen_bond_angstrom": 2.0, "share_of_its_oxygens_on_Si": 0.34, "share_of_its_oxygens_on_Hf": 0.52}}, "Si_O_Si_bridges": 42, "oxygens_on_one_Si": 12, "O_O_bonds": 0}, "structure_from_the_learned_potentials": {"cell_angstrom": [10.5, 10.5, 29.0], "elements": "O Si O O Si O O O Si O O O Si Si O O Si O O Si Si Si O O O O O O O Si Si O O Si O Si Si O Si O O O O O O O Si O O Si O Si O Si O Si O O O Si O O O Si O O Si Si O O O O O O Hf O O Hf O Hf O Hf O O Hf O O O O O O Hf O O Hf Hf O O Hf O Hf O O O O O O Hf Hf Hf O Hf O Hf Hf O Hf O O O O Hf O O O Hf Hf O O Hf O O O Hf O O Hf O O O Hf O O O O O Sn Sn O O O O Sn O Sn Sn O O O Sn Sn O O Sn O O O O", "tags": "111010011110011110000000011011011100110100001000111110100110100100001011222122221211212122112121111122112111112221121122112212211222121112221221111111111111111111111111", "positions_angstrom": [[8.978, 5.802, 11.069], [7.814, 6.883, 11.38], [5.995, 6.156, 9.032], [5.727, 4.44, 7.169], [3.834, 8.758, 11.122], [9.86, 3.636, 5.769], [4.069, 10.345, 7.508], [7.685, 8.063, 10.327], [0.856, 8.5, 10.857], [6.767, 3.65, 9.408], [5.522, 3.113, 15.19], [3.89, 1.062, 5.165], [5.192, 7.603, 5.953], [5.701, 0.758, 10.852], [0.953, 4.498, 9.594], [3.218, 5.826, 9.024], [1.551, 5.857, 9.11], [2.062, 2.992, 5.518], [9.553, 6.292, 5.927], [6.739, 4.906, 8.327], [4.602, 10.347, 5.963], [10.162, 10.208, 6.395], [0.714, 2.523, 7.706], [4.682, 3.587, 5.081], [3.867, 2.398, 7.424], [6.447, 6.093, 11.898], [3.952, 4.22, 11.124], [0.279, 1.008, 5.598], [8.823, 2.153, 8.932], [8.69, 8.758, 9.216], [3.622, 2.554, 5.804], [8.841, 4.795, 13.498], [4.959, 1.948, 11.664], [6.447, 1.79, 15.072], [6.201, 0.14, 6.13], [4.479, 6.776, 8.797], [9.279, 4.433, 11.952], [0.455, 1.605, 10.224], [4.22, 1.172, 8.45], [3.303, 1.76, 9.7], [7.399, 4.626, 5.193], [4.439, 8.884, 5.255], [8.222, 4.952, 7.64], [5.248, 6.187, 5.159], [5.584, 0.876, 9.221], [1.017, 6.368, 7.635], [5.783, 4.693, 5.576], [9.318, 7.638, 8.263], [0.577, 8.242, 12.45], [0.729, 2.246, 11.702], [2.31, 9.329, 10.885], [3.595, 2.613, 11.081], [2.485, 3.35, 15.42], [8.778, 4.847, 6.094], [4.975, 9.897, 11.397], [7.301, 9.563, 6.633], [8.658, 9.953, 5.854], [2.317, 2.3, 12.006], [1.206, 7.124, 10.127], [10.303, 7.266, 7.019], [7.28, 1.139, 10.873], [10.142, 0.188, 7.949], [4.367, 7.405, 7.324], [7.765, 2.535, 10.086], [7.586, 9.566, 8.236], [0.325, 8.695, 6.365], [10.347, 1.604, 8.717], [0.586, 2.57, 6.09], [8.335, 3.289, 11.383], [6.732, 8.081, 6.23], [9.998, 9.194, 10.184], [4.415, 7.988, 9.846], [8.759, 9.455, 21.904], [5.259, 6.733, 22.104], [1.76, 8.207, 23.489], [1.352, 0.172, 18.097], [3.501, 1.811, 23.913], [0.006, 0.37, 22.383], [5.252, 4.203, 21.907], [0.006, 5.619, 22.39], [3.162, 2.848, 20.155], [5.261, 8.206, 23.494], [3.958, 5.523, 20.035], [3.592, 0.918, 16.479], [7.007, 0.369, 22.39], [7.042, 0.293, 20.209], [7.005, 1.808, 23.918], [1.31, 2.793, 18.071], [0.009, 9.502, 23.856], [1.757, 6.732, 22.102], [9.006, 8.059, 18.047], [1.528, 3.873, 19.799], [1.756, 1.483, 22.097], [10.49, 0.161, 20.256], [8.753, 2.955, 23.494], [8.718, 9.312, 19.764], [3.395, 10.495, 20.238], [1.778, 7.879, 18.24], [10.327, 1.442, 18.634], [5.707, 0.468, 14.429], [1.754, 2.954, 23.491], [7.012, 9.502, 23.867], [8.803, 2.782, 18.163], [8.933, 9.74, 14.552], [3.509, 7.062, 23.913], [8.898, 5.503, 18.14], [6.856, 8.406, 19.688], [4.811, 3.497, 19.475], [1.722, 9.47, 19.63], [4.065, 4.393, 15.628], [0.006, 1.808, 23.914], [3.507, 5.619, 22.388], [8.758, 6.733, 22.102], [0.076, 6.759, 18.704], [1.924, 1.813, 16.469], [8.756, 1.486, 22.101], [8.662, 4.16, 19.728], [10.429, 5.429, 20.261], [3.511, 9.505, 23.865], [0.01, 7.06, 23.918], [5.471, 9.396, 17.524], [5.63, 6.908, 19.978], [5.264, 9.453, 21.908], [5.257, 1.482, 22.104], [6.855, 3.196, 19.686], [8.76, 8.206, 23.491], [7.006, 5.618, 22.392], [5.184, 1.485, 18.809], [0.628, 7.314, 15.107], [3.506, 0.369, 22.387], [6.997, 4.251, 23.868], [1.763, 9.454, 21.904], [5.77, 6.42, 17.978], [5.253, 2.957, 23.493], [8.725, 0.193, 18.314], [10.499, 8.186, 20.066], [5.182, 9.993, 19.455], [8.748, 4.205, 21.91], [7.011, 7.059, 23.919], [1.754, 4.204, 21.908], [3.31, 6.488, 18.169], [10.499, 4.251, 23.864], [3.502, 4.254, 23.865], [6.902, 1.271, 16.525], [3.775, 7.604, 12.323], [8.176, 7.462, 12.92], [7.192, 1.577, 18.431], [2.543, 7.261, 14.546], [7.785, 2.141, 14.202], [4.042, 8.089, 19.431], [0.234, 3.779, 12.03], [7.13, 5.635, 20.319], [4.37, 5.67, 12.344], [3.417, 6.386, 16.182], [7.59, 6.857, 17.418], [4.712, 10.017, 15.827], [0.059, 1.376, 15.935], [2.918, 5.479, 13.747], [10.328, 2.86, 20.148], [9.428, 1.121, 14.372], [7.264, 5.838, 13.942], [7.872, 6.91, 15.483], [0.039, 1.247, 12.786], [9.8, 8.155, 13.934], [3.381, 8.981, 14.817], [5.356, 5.557, 14.19], [4.217, 4.282, 17.682], [1.657, 5.395, 18.428]]}, "structure_after_r2SCAN": {"cell_angstrom": [10.5, 10.5, 29.0], "elements": "O Si O O Si O O O Si O O O Si Si O O Si O O Si Si Si O O O O O O O Si Si O O Si O Si Si O Si O O O O O O O Si O O Si O Si O Si O Si O O O Si O O O Si O O Si Si O O O O O O Hf O O Hf O Hf O Hf O O Hf O O O O O O Hf O O Hf Hf O O Hf O Hf O O O O O O Hf Hf Hf O Hf O Hf Hf O Hf O O O O Hf O O O Hf Hf O O Hf O O O Hf O O Hf O O O Hf O O O O O Sn Sn O O O O Sn O Sn Sn O O O Sn Sn O O Sn O O O O", "tags": "111010011110011110000000011011011100110100001000111110100110100100001011222122221211212122112121111122112111112221121122112212211222121112221221111111111111111111111111", "positions_angstrom": [[8.83, 5.805, 11.013], [7.702, 6.923, 11.313], [5.995, 6.154, 9.03], [5.727, 4.44, 7.169], [3.82, 8.81, 11.014], [9.86, 3.636, 5.769], [4.069, 10.345, 7.508], [7.652, 8.116, 10.282], [0.886, 8.555, 10.764], [6.783, 3.664, 9.421], [4.898, 3.091, 14.704], [3.89, 1.062, 5.165], [5.192, 7.603, 5.953], [5.688, 0.781, 10.836], [1.003, 4.492, 9.674], [3.208, 5.867, 9.072], [1.526, 5.832, 9.126], [2.062, 2.992, 5.518], [9.553, 6.292, 5.927], [6.739, 4.906, 8.327], [4.602, 10.347, 5.963], [10.162, 10.208, 6.395], [0.714, 2.523, 7.706], [4.682, 3.587, 5.081], [3.867, 2.398, 7.424], [6.3, 6.223, 11.834], [4.028, 4.201, 10.97], [0.279, 1.008, 5.598], [8.796, 2.112, 8.892], [8.687, 8.768, 9.195], [3.622, 2.554, 5.804], [8.539, 4.838, 13.47], [4.906, 1.946, 11.641], [5.922, 1.86, 14.648], [6.201, 0.14, 6.13], [4.479, 6.776, 8.797], [9.156, 4.506, 11.968], [0.402, 1.687, 10.247], [4.22, 1.172, 8.45], [3.27, 1.701, 9.687], [7.399, 4.626, 5.193], [4.439, 8.884, 5.255], [8.222, 4.952, 7.64], [5.248, 6.187, 5.159], [5.601, 0.932, 9.204], [1.017, 6.368, 7.635], [5.783, 4.693, 5.576], [9.318, 7.638, 8.263], [0.676, 8.336, 12.412], [0.681, 2.452, 11.675], [2.314, 9.406, 10.73], [3.565, 2.63, 11.014], [2.041, 3.286, 15.103], [8.778, 4.847, 6.094], [4.975, 9.907, 11.341], [7.301, 9.563, 6.633], [8.658, 9.953, 5.854], [2.273, 2.458, 11.953], [1.181, 7.149, 10.104], [10.303, 7.266, 7.019], [7.267, 1.15, 10.887], [10.142, 0.188, 7.949], [4.367, 7.405, 7.324], [7.77, 2.525, 10.061], [7.586, 9.566, 8.236], [0.325, 8.695, 6.365], [10.347, 1.604, 8.717], [0.586, 2.57, 6.09], [8.401, 3.24, 11.354], [6.732, 8.081, 6.23], [9.978, 9.224, 10.187], [4.464, 8.044, 9.775], [8.086, 9.582, 21.507], [4.586, 6.86, 21.706], [1.087, 8.334, 23.092], [0.722, 0.298, 17.729], [2.828, 1.938, 23.516], [-0.667, 0.497, 21.986], [4.58, 4.33, 21.509], [-0.667, 5.746, 21.993], [2.549, 3.01, 19.814], [4.588, 8.333, 23.096], [3.237, 5.694, 19.659], [3.086, 0.686, 16.292], [6.334, 0.496, 21.993], [6.378, 0.351, 19.835], [6.332, 1.935, 23.521], [0.853, 2.875, 17.721], [-0.664, 9.629, 23.459], [1.084, 6.859, 21.704], [8.453, 8.396, 17.64], [0.904, 4.041, 19.38], [1.083, 1.61, 21.7], [9.837, 0.334, 19.834], [8.08, 3.082, 23.097], [8.148, 9.526, 19.374], [2.769, 10.641, 19.854], [1.139, 8.037, 17.876], [9.699, 1.668, 18.153], [5.304, 0.48, 14.008], [1.081, 3.081, 23.093], [6.34, 9.629, 23.469], [8.141, 3.054, 17.697], [8.612, 10.02, 14.069], [2.836, 7.19, 23.516], [8.043, 5.925, 17.887], [6.319, 8.415, 19.259], [4.201, 3.661, 19.181], [1.085, 9.607, 19.244], [3.555, 4.441, 15.288], [-0.667, 1.935, 23.517], [2.834, 5.746, 21.991], [8.085, 6.86, 21.705], [-0.623, 6.945, 18.296], [1.496, 1.781, 16.195], [8.083, 1.612, 21.704], [7.983, 4.404, 19.283], [9.769, 5.583, 19.85], [2.838, 9.632, 23.467], [-0.662, 7.187, 23.52], [5.317, 9.309, 17.069], [4.905, 7.041, 19.605], [4.592, 9.58, 21.511], [4.584, 1.608, 21.707], [6.247, 3.263, 19.359], [8.087, 8.333, 23.094], [6.333, 5.745, 21.994], [4.566, 1.585, 18.425], [0.275, 7.463, 14.883], [2.833, 0.496, 21.99], [6.324, 4.378, 23.47], [1.09, 9.581, 21.506], [4.995, 6.543, 17.656], [4.58, 3.084, 23.095], [8.065, 0.443, 17.947], [9.866, 8.328, 19.708], [4.557, 10.152, 19.064], [8.075, 4.332, 21.512], [6.338, 7.186, 23.521], [1.081, 4.33, 21.51], [2.633, 6.646, 17.74], [9.826, 4.378, 23.466], [2.829, 4.381, 23.467], [6.214, 1.358, 16.155], [3.656, 7.631, 12.172], [8.114, 7.517, 12.819], [6.56, 1.777, 18.021], [2.134, 7.339, 14.086], [7.324, 2.3, 13.931], [3.423, 8.322, 18.958], [0.148, 3.947, 12.139], [6.339, 5.697, 19.95], [4.208, 5.697, 12.169], [2.833, 6.431, 15.799], [6.714, 7.502, 17.209], [4.379, 10.029, 15.445], [-0.499, 1.583, 15.778], [2.608, 5.516, 13.404], [9.681, 3.054, 19.666], [9.044, 1.426, 14.074], [7.004, 5.993, 13.876], [7.175, 7.266, 15.318], [0.024, 1.447, 12.815], [9.635, 8.474, 13.685], [3.057, 8.993, 14.452], [5.089, 5.566, 14.017], [3.669, 4.307, 17.334], [0.971, 5.548, 17.99]]}, "run_times": ["melt and quench of 2 cells with the learned potential PET-MAD, 64 runs (168 atoms): 2,210 to 6,397 s each on 4 vCPUs (AMD EPYC, Intel Xeon).", "r²SCAN relaxation, 126 runs (168 atoms): 108 to 1,826 s each on 16 vCPUs (AMD EPYC, Intel Xeon).", "HSE06 single point, 4 runs (168 atoms): 455 to 894 s each on 16 vCPUs (AMD EPYC, Intel Xeon)."]}